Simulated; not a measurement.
{"material": "amorphous SiO₂/largely crystalline HfO₂ with an oxide layer of 50% Ba and 50% Th", "family": "dipole layers between amorphous silica and largely crystalline hafnia", "design": {"dopant": "Ba", "codopant": "Th", "share": 50}, "added_cations_1e14_per_cm2": {"Ba": 3.63, "Th": 3.63}, "method": "Learned potentials made this structure. NEP89 quenched the two films, and PET-MAD relaxed them, and then, with every mass set to 25 u, melted the middle of the stack at 5000 K, held it at 3200 K for 4.5 ps, cooled it to 1400 K in 9 ps and then to 100 K, and relaxed it. r²SCAN at 500 eV (PAW, Γ point, dipole correction) then relaxed it for up to 12 steps, towards 0.12 eV/Å. Atoms tagged 0 stayed where the potentials put them, and those tagged 2 moved as one body. The undoped stacks' and crystalline oxides' values were calculated beforehand in the DFT code, with the same PAW files. A threshold shift is the vacuum step of a blank, which is the same stack with a layer of HfO₂, less this stack's.", "check_against_measurements": "This method missed its check: for six elements, differences between mean shifts were 0.32 V off, where 0.25 was allowed and predicting no change gives 0.44. That supports a large change's direction, and not its size. The other quantities are unchecked. No measured shift was compared for Ba. No measured shift was compared for Th.", "limits": "There is no silicon channel, gate metal or fixed charge, and the layer was put at the interface by hand. The potentials have no explicit long-range electrostatics. PET-MAD's energies favour large dipoles more than r²SCAN's do, so it probably exaggerates differences between layers. The slab's free faces can set its gap. The melt's height is fixed by an assumed volume for each oxide, which the added thickness mostly repeats.", "note": "This is one small glass. Its step scatters from glass to glass by 0.6 to 1.2 V, depending on the layer, so only the mean of many is a prediction. A state's shares are as the DFT code divides it among the atoms, and another division would give other shares.", "zero_of_the_shifts": "The blank only adds HfO₂ to HfO₂, which should shift nothing, yet its vacuum step lies 0.26 ± 0.05 V from that of the stack with no layer, for an unknown cause. So the zero of these shifts is unsure by about that much, and those from the blank were mostly more negative than the measured ones.", "threshold_shift_of_all_cells_V": {"mean": -1.018, "standard_error": 0.074, "cells": 128, "mean_from_the_stack_with_no_layer": -0.753}, "r2SCAN": {"vacuum_step_hafnia_less_silica_eV": -2.434, "slab_gap_eV": 3.083, "highest_filled_state_shares": {"Si": 0.02, "O": 0.87, "Hf": 0.0, "Th": 0.08, "Ba": 0.03}, "lowest_empty_state_shares": {"Si": 0.0, "O": 0.4, "Hf": 0.57, "Th": 0.03, "Ba": 0.0}, "threshold_shift_V": 0.412, "largest_force_left_eV_per_angstrom": 0.044, "dopants": {"Ba": {"effective_coordination_number": 5.48, "oxygen_bond_angstrom": 2.709, "share_of_its_oxygens_on_Si": 0.95, "share_of_its_oxygens_on_Hf": 0.2}, "Th": {"effective_coordination_number": 5.52, "oxygen_bond_angstrom": 2.325, "share_of_its_oxygens_on_Si": 0.58, "share_of_its_oxygens_on_Hf": 0.5}}, "Si_O_Si_bridges": 37, "oxygens_on_one_Si": 22, "O_O_bonds": 0}, "structure_from_the_learned_potentials": {"cell_angstrom": [10.5, 10.5, 30.0], "elements": "Si O Si O Si O Si Si O O O Si O Si O O O Si O O O O Si O Si O O O O Si O O O O O O Si Si Si Si Si O O O O O Si O O O O O O O O O Si O O O Si Si O O O Si O Si O O Si Si O O Hf Hf O O Hf O Hf O O O O Hf Hf O Hf O Hf O O Hf O O O O O Hf O Hf O O O O Hf O O O O Hf O O Hf O O Hf Hf O O Hf O Hf Hf O Hf O O O Hf O O O Hf O O O O O O Hf Hf O O O O O Th Th O Ba O Ba O O Th Th O O O Ba O Ba", "tags": "01010000111111011111110110011001001011101000011110000010000101001101001012122112212112211222111221112121111122121111221112221212122122122212122211111111111111111111", "positions_angstrom": [[3.743, 9.258, 7.389], [6.734, 4.969, 12.538], [0.996, 9.025, 6.547], [3.948, 1.723, 11.105], [5.669, 6.847, 7.555], [3.729, 0.395, 7.602], [1.188, 6.043, 6.228], [9.689, 3.949, 5.996], [2.839, 7.375, 16.42], [9.33, 0.55, 10.595], [4.875, 8.62, 13.171], [8.674, 0.326, 9.096], [1.287, 7.748, 10.422], [1.353, 3.809, 10.992], [6.398, 7.084, 8.98], [1.029, 5.383, 16.68], [3.086, 1.24, 13.658], [9.894, 1.668, 16.397], [0.217, 4.616, 10.121], [8.355, 9.148, 8.935], [1.882, 4.606, 12.401], [0.748, 2.315, 11.36], [3.985, 4.706, 6.349], [8.536, 6.803, 14.116], [4.268, 1.696, 12.706], [5.349, 4.508, 5.424], [6.988, 3.467, 7.257], [6.829, 2.53, 14.764], [0.326, 10.466, 12.624], [10.188, 5.199, 8.662], [9.614, 4.097, 7.624], [5.05, 10.187, 15.31], [8.946, 6.193, 8.947], [3.477, 3.138, 6.588], [4.668, 3.249, 13.093], [4.702, 2.614, 8.669], [5.274, 4.457, 12.193], [1.463, 6.903, 17.071], [4.092, 2.975, 10.089], [4.295, 1.884, 7.285], [7.971, 6.57, 15.63], [2.595, 9.152, 6.24], [4.532, 5.652, 7.6], [8.241, 4.316, 5.291], [0.747, 9.041, 8.158], [2.62, 3.654, 9.995], [2.882, 5.808, 13.21], [7.954, 7.584, 11.024], [0.383, 8.096, 17.086], [8.18, 1.117, 6.253], [0.695, 7.567, 5.881], [9.844, 1.242, 8.262], [0.072, 10.287, 6.059], [0.232, 5.026, 5.41], [1.504, 10.413, 10.193], [2.716, 5.594, 5.824], [6.854, 4.629, 6.106], [5.634, 1.477, 6.473], [7.288, 1.22, 8.664], [5.173, 4.026, 10.651], [9.772, 1.103, 6.611], [5.6, 9.911, 13.819], [5.046, 8.304, 7.052], [3.22, 8.6, 8.782], [8.078, 7.903, 16.522], [7.968, 7.518, 9.402], [6.85, 6.189, 6.616], [1.72, 8.903, 9.464], [0.929, 5.877, 7.839], [10.278, 2.436, 5.813], [0.457, 0.664, 11.186], [7.044, 1.832, 7.168], [6.749, 4.743, 21.092], [2.941, 3.033, 22.696], [5.296, 1.111, 19.344], [1.692, 6.525, 24.282], [5.796, 4.78, 24.706], [0.77, 0.982, 16.899], [2.672, 9.974, 20.598], [0.546, 4.776, 24.709], [1.693, 3.027, 24.282], [4.049, 1.192, 21.077], [8.191, 3.027, 22.697], [6.81, 1.356, 20.652], [6.218, 1.279, 17.597], [9.604, 8.275, 23.178], [6.943, 3.028, 24.283], [4.066, 8.259, 21.004], [2.726, 3.008, 20.525], [0.548, 8.276, 24.703], [4.355, 8.279, 23.178], [5.47, 10.029, 22.893], [1.49, 2.889, 18.809], [5.402, 4.857, 19.46], [4.051, 10.029, 19.052], [0.548, 1.278, 24.705], [8.19, 6.53, 22.696], [9.364, 1.428, 20.814], [9.392, 6.575, 19.083], [5.122, 8.2, 19.15], [2.989, 4.781, 24.655], [8.125, 6.355, 20.622], [0.218, 6.524, 22.893], [4.382, 2.976, 19.258], [5.322, 8.013, 17.194], [1.556, 4.76, 20.516], [8.151, 10.211, 20.533], [9.025, 8.318, 20.96], [0.22, 3.028, 22.892], [2.939, 10.027, 22.695], [1.428, 8.191, 20.777], [9.605, 4.776, 23.179], [1.5, 6.693, 18.749], [9.326, 4.624, 20.875], [0.388, 1.124, 19.003], [1.579, 1.253, 20.705], [8.24, 1.281, 24.654], [1.691, 10.026, 24.28], [0.068, 8.326, 19.138], [4.041, 4.797, 21.056], [4.02, 6.419, 19.059], [9.605, 1.278, 23.179], [5.797, 1.278, 24.708], [6.941, 6.528, 24.281], [7.894, 3.103, 20.656], [2.99, 8.278, 24.653], [2.628, 6.475, 20.569], [2.989, 1.279, 24.648], [6.623, 9.618, 19.339], [8.237, 4.779, 24.651], [4.355, 4.779, 23.179], [9.462, 2.487, 17.845], [8.24, 8.278, 24.655], [8.189, 10.029, 22.697], [4.585, 6.323, 16.219], [5.469, 3.028, 22.894], [2.94, 6.528, 22.696], [5.798, 8.28, 24.705], [5.231, 4.814, 17.291], [0.216, 10.027, 22.893], [7.147, 3.724, 18.904], [4.357, 1.278, 23.177], [6.943, 10.028, 24.284], [5.469, 6.53, 22.891], [7.173, 9.465, 14.002], [3.456, 5.33, 14.699], [2.08, 7.149, 13.391], [8.39, 5.243, 16.446], [6.978, 9.778, 16.554], [7.105, 3.311, 16.569], [1.418, 9.911, 18.977], [2.337, 9.488, 14.699], [6.512, 6.759, 19.568], [8.456, 1.423, 13.266], [8.686, 0.655, 16.037], [10.058, 2.676, 15.173], [0.05, 4.658, 18.589], [6.654, 7.174, 12.844], [4.32, 5.815, 12.365], [9.37, 10.058, 18.943], [5.58, 0.72, 12.838], [2.086, 3.115, 15.134], [6.301, 6.435, 15.159], [10.377, 7.76, 12.318]]}, "structure_after_r2SCAN": {"cell_angstrom": [10.5, 10.5, 30.0], "elements": "Si O Si O Si O Si Si O O O Si O Si O O O Si O O O O Si O Si O O O O Si O O O O O O Si Si Si Si Si O O O O O Si O O O O O O O O O Si O O O Si Si O O O Si O Si O O Si Si O O Hf Hf O O Hf O Hf O O O O Hf Hf O Hf O Hf O O Hf O O O O O Hf O Hf O O O O Hf O O O O Hf O O Hf O O Hf Hf O O Hf O Hf Hf O Hf O O O Hf O O O Hf O O O O O O Hf Hf O O O O O Th Th O Ba O Ba O O Th Th O O O Ba O Ba", "tags": "01010000111111011111110110011001001011101000011110000010000101001101001012122112212112211222111221112121111122121111221112221212122122122212122211111111111111111111", "positions_angstrom": [[3.743, 9.258, 7.389], [6.588, 4.669, 12.676], [0.996, 9.025, 6.547], [3.822, 1.528, 10.988], [5.669, 6.847, 7.555], [3.729, 0.395, 7.602], [1.188, 6.043, 6.228], [9.689, 3.949, 5.996], [2.633, 7.087, 16.33], [9.274, 0.534, 10.584], [4.843, 8.305, 12.812], [8.664, 0.318, 9.074], [1.25, 7.662, 10.384], [1.288, 3.731, 10.945], [6.398, 7.084, 8.98], [0.804, 5.052, 16.429], [2.844, 0.946, 13.51], [9.537, 1.395, 16.263], [0.168, 4.553, 10.095], [8.345, 9.143, 8.915], [1.734, 4.546, 12.353], [0.708, 2.25, 11.382], [3.985, 4.706, 6.349], [8.437, 6.582, 14.125], [4.045, 1.44, 12.605], [5.349, 4.508, 5.424], [6.988, 3.467, 7.257], [6.474, 2.358, 14.57], [0.135, 10.429, 12.667], [10.188, 5.199, 8.662], [9.614, 4.097, 7.624], [4.715, 9.733, 15.082], [8.946, 6.193, 8.947], [3.477, 3.138, 6.588], [4.343, 3.008, 13.045], [4.702, 2.614, 8.669], [5.124, 4.209, 12.274], [1.229, 6.564, 16.854], [4.033, 2.854, 10.083], [4.295, 1.884, 7.285], [7.801, 6.312, 15.606], [2.595, 9.152, 6.24], [4.532, 5.652, 7.6], [8.241, 4.316, 5.291], [0.747, 9.041, 8.158], [2.585, 3.585, 9.995], [2.768, 5.691, 13.144], [7.97, 7.536, 11.006], [0.131, 7.75, 16.827], [8.18, 1.117, 6.253], [0.695, 7.567, 5.881], [9.844, 1.242, 8.262], [0.072, 10.287, 6.059], [0.232, 5.026, 5.41], [1.428, 10.321, 10.269], [2.716, 5.594, 5.824], [6.854, 4.629, 6.106], [5.634, 1.477, 6.473], [7.288, 1.22, 8.664], [5.157, 3.806, 10.725], [9.772, 1.103, 6.611], [5.377, 9.584, 13.612], [5.046, 8.304, 7.052], [3.22, 8.6, 8.782], [7.863, 7.634, 16.531], [7.974, 7.516, 9.385], [6.85, 6.189, 6.616], [1.705, 8.851, 9.473], [0.929, 5.877, 7.839], [10.278, 2.436, 5.813], [0.371, 0.6, 11.227], [7.044, 1.832, 7.168], [6.356, 4.348, 20.922], [2.498, 2.653, 22.504], [4.914, 0.756, 19.151], [1.249, 6.145, 24.09], [5.352, 4.399, 24.514], [0.38, 0.627, 16.709], [2.28, 9.608, 20.394], [0.102, 4.396, 24.517], [1.25, 2.647, 24.09], [3.652, 0.819, 20.884], [7.747, 2.646, 22.504], [6.435, 1.0, 20.448], [5.807, 0.954, 17.4], [9.161, 7.895, 22.986], [6.499, 2.648, 24.091], [3.655, 7.896, 20.829], [2.332, 2.662, 20.316], [0.105, 7.896, 24.511], [3.912, 7.899, 22.986], [5.026, 9.649, 22.701], [1.121, 2.521, 18.622], [5.04, 4.491, 19.292], [3.669, 9.664, 18.856], [0.104, 0.898, 24.513], [7.746, 6.15, 22.504], [8.982, 1.038, 20.655], [9.075, 6.208, 18.921], [4.76, 7.844, 18.998], [2.545, 4.401, 24.462], [7.772, 5.983, 20.428], [-0.225, 6.144, 22.701], [3.999, 2.623, 19.075], [5.058, 7.724, 17.069], [1.162, 4.416, 20.277], [7.769, 9.835, 20.344], [8.602, 7.942, 20.79], [-0.223, 2.648, 22.7], [2.496, 9.647, 22.503], [1.02, 7.827, 20.54], [9.162, 4.395, 22.987], [1.16, 6.341, 18.52], [8.949, 4.246, 20.696], [0.002, 0.78, 18.851], [1.188, 0.889, 20.532], [7.796, 0.901, 24.462], [1.248, 9.646, 24.088], [-0.294, 7.973, 18.853], [3.634, 4.43, 20.871], [3.67, 6.061, 18.877], [9.162, 0.898, 22.986], [5.354, 0.897, 24.516], [6.498, 6.148, 24.089], [7.533, 2.736, 20.457], [2.546, 7.898, 24.461], [2.237, 6.112, 20.358], [2.546, 0.899, 24.456], [6.233, 9.276, 19.177], [7.793, 4.399, 24.459], [3.912, 4.399, 22.987], [9.116, 2.152, 17.757], [7.797, 7.898, 24.462], [7.746, 9.649, 22.505], [4.382, 6.024, 16.083], [5.026, 2.648, 22.702], [2.497, 6.148, 22.504], [5.355, 7.9, 24.513], [4.979, 4.492, 17.138], [-0.227, 9.646, 22.7], [6.793, 3.382, 18.73], [3.914, 0.898, 22.985], [6.5, 9.648, 24.091], [5.025, 6.15, 22.699], [6.958, 9.232, 13.936], [3.266, 5.091, 14.608], [2.037, 7.065, 13.374], [8.199, 4.951, 16.397], [6.637, 9.454, 16.402], [6.816, 2.984, 16.406], [1.041, 9.574, 18.766], [2.053, 9.376, 14.888], [6.145, 6.406, 19.429], [8.13, 1.226, 13.133], [8.257, 0.483, 15.907], [9.67, 2.496, 15.124], [-0.295, 4.331, 18.289], [6.616, 6.906, 12.749], [4.213, 5.603, 12.34], [8.986, 9.693, 18.752], [5.362, 0.471, 12.745], [1.669, 2.94, 14.681], [6.146, 6.21, 15.102], [10.342, 7.704, 12.307]]}, "run_times": ["melt and quench of 2 cells with the learned potential PET-MAD, 64 runs (164 atoms): 2,105 to 6,146 s each on 4 vCPUs (AMD EPYC, Intel Xeon).", "r²SCAN relaxation, 128 runs (164 atoms): 163 to 2,644 s each on 16 vCPUs (AMD EPYC, Intel Xeon).", "HSE06 single point, 4 runs (164 atoms): 470 to 730 s each on 16 vCPUs (AMD EPYC, Intel Xeon)."]}